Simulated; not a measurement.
{"fragment": "CH3", "formula": "CH3", "covered_by": "iPr-dad*, 2 in the cell, or 1.2 a nm²", "abbreviations": {"iPr-dad": "1,4-diisopropyl-1,4-diazabutadiene, C8H16N2"}, "face": "NiAl(110)", "about": "Part of a network of reactions for the thermal atomic layer deposition of NiAl on itself. The slab was cut from the crystal at rev-vdW-DF2's lattice (a = 2.881 Å), and is 6.2 Å thick, with its lowest 50% of atoms held and Al and Ni outermost. In rev-vdW-DF2 it had the lowest surface energy of 8 endings of 5 low-index faces that aren't polar, each in its smallest cell, at chemical potentials midway between those of the film's equilibria with its two neighbouring solids. In rev-vdW-DF2's tests of this slab with Cl, CO and an adatom, a finer k-mesh than the energies' moved an energy of adsorption by up to 0.02 eV (1.2%), a wider cell (where the site was the same) by 0.01 eV (1.1%), and more held layers by 0.04 eV (2.9%), where the percentages are of those energies' mean size.", "method": "Plane-wave PAW DFT in our DFT code. rev-vdW-DF2 made the structures and vibrations, from starts that learned potentials proposed, and r²SCAN+rVV10, optB88-vdW and RPBE are single points on those structures. optB88-vdW is close kin to rev-vdW-DF2, so their agreement shows little. RPBE has no dispersion, so it binds large fragments too weakly, to the slab and to each other. A star marks what is adsorbed. Energies are electronic, with no zero-point energy unless they say so. PET-MAD ran with D3 dispersion. The slab is Al56Ni56, with its lowest 56 atoms held, in a cell of 1.64 nm² by 25 Å, with a dipole correction. Its k-mesh is 2×2 shifted for structures and 3×3 for energies, which are extrapolated from a Gaussian smearing of 0.2 eV. Each energy had a search for lower electronic states. rev-vdW-DF2's also tested for a magnet, and the other methods have spin only where it found one. In a bond or a structure the slab's atoms are marked (s) and the layer's (l), and z is from the slab's highest atom under the layer alone. Atoms count as bonded within 1.22 times the sum of their covalent radii plus 0.1 Å, and hollows of different stacking aren't told apart. Wavenumbers are with the slab held still, so by the reduced mass the stretch of a bond to one of its atoms is too low, by up to about half where that atom is much the lighter. The layer is held still too, so the stretch of a heavy atom's bond to one of its light atoms can be several times too low. The layer's copies are spectators, and whatever the equation names is added to them. Every structure has that same count, which stay whole on the slab but are arranged anew, and its energy is taken against the layer alone, as its own search arranged it, which needn't be the lowest way. What is added can squeeze the spectators into the rest of a small cell, which can cost more than on a wide face at this coverage. Only a metal atom that is added, bare or in a complex, may bond to spectators, and not if one of its ligands is their like. Any other bond to one counts as another species, and so as another step. Whether such a layer would form, or last at a process's temperature, isn't tested here.", "the_layer_alone_in_rev-vdW-DF2": {"copies_by_their_bonds": {"C to 1 Ni; N to 1 Al; N to 1 Al and 1 Ni": 2}}, "known_errors": ["Against 9 binding energies of H, O and small molecules on Ru, Rh and Ir, derived from measurements, the mean absolute error was 0.33 eV (29% of the mean size) in rev-vdW-DF2, 0.49 (43%) in r²SCAN+rVV10, 0.33 (29%) in optB88-vdW and 0.29 (25%) in RPBE. In rev-vdW-DF2, all of them were too strong. RPBE's error is mostly that of NH₃ and two alkanes, which it binds too weakly or not at all. In rev-vdW-DF2, 7 differences between them of over 0.2 eV (0.61 on average) were 25% off, and 100% had the right sign. So rev-vdW-DF2 missed our pass mark (0.2 eV and 25%, with differences under 50% off and 85% right in sign). Trends between faces are barely tested. No measured case had a halogen, a precursor or a large ligand, or was on Mo or a compound.", "That check is of clean faces. Among spectators only two values were checked, water's binding among O on Ru and CO's barrier to burning among O on Rh (with 0.44 of a layer, against the measured 0.5), and the mean absolute error was 0.18 eV (20% of the mean size) in rev-vdW-DF2, 0.33 (37%) in r²SCAN+rVV10, 0.18 (21%) in optB88-vdW and 0.27 (30%) in RPBE. These are too few for a pass.", "A lower arrangement may exist. A fragment that is no step's reactant has seldom had such a start.", "Of 161 random states and tops on covered faces, a search twice as long from another seed found one lower by over 0.1 eV for 29 (18%), by 1.12 eV at most, and only a higher one for 25. It found one for 1 of the 2 that had none.", "In 14 random cases with no spin in the narrower cells, VASP's r²SCAN+rVV10 gave the saddles' heights over their two ends within 0.008 eV of this program's on average (1.0% of their mean size), and 0.04 eV at worst."], "search": "The learned potential PET-MAD relaxed 70 starts, and then 32 changes to the lowest. Some were set aside, as a spectator broke up (11 starts). Another learned potential relaxed the lowest again. DFT relaxed 4 of the proposed structures.", "reaction": "CH3(g) → CH3*", "its_energy_eV": {"covered": {"rev-vdW-DF2": -1.69, "r²SCAN+rVV10": -1.67, "optB88-vdW": -1.62, "RPBE": -1.0, "range": "0.69 eV, 46% of their mean size (0.07 eV without RPBE)", "signs": "agree"}, "clean": {"rev-vdW-DF2": -1.69, "r²SCAN+rVV10": -1.69, "optB88-vdW": -1.59, "RPBE": -1.12}}, "rise_from_the_clean_face_eV": {"rev-vdW-DF2": -0.01, "r²SCAN+rVV10": 0.02, "optB88-vdW": -0.03, "RPBE": 0.11, "range": "0.14 eV, of values near zero (0.05 eV without RPBE)", "signs": "too near zero to tell"}, "in_rev-vdW-DF2": {"bonded": "C to 1 Al and 2 Ni", "bonded_on_the_clean_face": "C to 1 Al and 2 Ni", "bonds_to_the_slab_Å": {"C1–Al(s)": [2.19], "C1–Ni(s)": [2.27, 2.29]}, "own_bonds_Å": {"C1–H2": 1.11, "C1–H3": 1.11, "C1–H4": 1.11}, "bader_charge_e": -0.59, "bader_charges_e": {"C1": -0.64, "H2": 0.02, "H3": 0.01, "H4": 0.02}, "work_function_eV": {"the_layer_alone": 3.62, "with_it": 3.55}, "wavenumbers_cm-1": "159 206 323 400 505 539 1155 1331 1349 2812 2867 2892", "to_the_nearest_spectators_Å": ["H4–H(l) 2.33", "H2–H(l) 2.72"], "structure_Å": "C1 0.00 0.00 1.40; H2 -1.05 -0.02 1.76; H3 0.53 -0.78 1.98; H4 0.44 0.96 1.73; Al(s) 0.84 -1.19 -0.23; Ni(s) 0.73 1.31 -0.33; Ni(s) -1.50 -0.23 -0.30; H(l) -1.00 2.77 2.01; H(l) -2.91 -1.80 2.65"}, "notes": ["Some of the clean face's values are from a cell of another width."], "run_times": ["a search for a fragment's layers with the learned potential PET-MAD (268 atoms): 5,467 s on 16 vCPUs (AMD EPYC).", "anneals by molecular dynamics, and relaxations with a learned potential, and not DFT (164 atoms): 91 s on one shared H100.", "relaxations with a learned potential, and not DFT, 2 runs (164 to 168 atoms): 1 to 2 s each on one shared H100.", "rev-vdW-DF2 relaxation of a slab in our DFT code, 8 runs (164 to 168 atoms): 294 to 652 s each on 16 vCPUs (AMD EPYC).", "rev-vdW-DF2 single point on a slab in our DFT code, with a search for lower electronic states, 5 runs (164 to 168 atoms): 64 to 855 s each on 16 vCPUs (AMD EPYC, Intel Xeon).", "a search for a fragment's poses with the learned potential PET-MAD (116 atoms): 153 s on 16 vCPUs (AMD EPYC).", "a search for a fragment's poses among spectators with the learned potential PET-MAD (168 atoms): 1,016 s on 16 vCPUs (Intel Xeon).", "r²SCAN+rVV10 single point on a slab in our DFT code, with a search for lower electronic states, 2 runs (164 to 168 atoms): 251 to 257 s each on 16 vCPUs (AMD EPYC).", "optB88-vdW single point on a slab in our DFT code, with a search for lower electronic states, 2 runs (164 to 168 atoms): 84 to 161 s each on 16 vCPUs (AMD EPYC, Intel Xeon).", "RPBE single point on a slab in our DFT code, with a search for lower electronic states, 2 runs (164 to 168 atoms): 100 to 199 s each on 16 vCPUs (Intel Xeon).", "rev-vdW-DF2 force constants of an adsorbate by finite differences in our DFT code (168 atoms): 737 s on 16 vCPUs (AMD EPYC)."]}